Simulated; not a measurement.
{"formula": "ZrIr", "space_group": "P2_1/m", "property": "plasma frequency and Fermi velocity", "method": {"name": "r²SCAN", "program": "The DFT code and BoltzTraP2 26.3.1", "known_error": "In our tests on 28 metals, its plasma frequencies missed the measured ones by 13% in the median and were mostly too high, most of all in the magnets Fe and FeSn, at 1.7 and 2.6 times the measured."}, "notes": ["BoltzTraP2 interpolated the bands from 792 irreducible k-points. The sums over the Fermi surface are at 300 K, without spin–orbit coupling. The plasma frequency is Drude's, unscreened. All electrons are taken to have one mean free path λ, which isn't calculated. Correlations that make electrons heavier are left out."], "values": {"plasma_frequency_eV": 4.82, "rms_fermi_velocity_1e5_m_per_s": 5.47, "resistivity_times_mean_free_path_1e-16_ohm_m2": 12.1, "lowest_plasma_frequency_eV": 3.64, "highest_plasma_frequency_eV": 5.74, "resistivity_times_mean_free_path_along_best_axis_1e-16_ohm_m2": 8.71, "resistivity_times_mean_free_path_along_worst_axis_1e-16_ohm_m2": 19.7}, "structure": {"cell": {"a": 3.147, "b": 4.52, "c": 5.218, "beta": 102.51}, "sites": [["Zr", "2e", 0.1088, 0.25, 0.2817], ["Ir", "2e", 0.4292, 0.25, 0.8127]], "relaxed_in": "r²SCAN", "starting_structure": "a calculated one from the Alexandria database"}, "ground_state": {"method": "r²SCAN", "program": "dft", "energy_above_hull_meV_per_atom": 30, "magnetic_order": "none"}, "notes_on_the_results": {"notes": ["The plasma frequency is 5.74 eV along b, 4.85 at 2° from a and 3.64 at 2° from the normal to the ab plane, with a root mean square of 4.82. On their own k-mesh, these sums have 0.54 states per eV and atom at the Fermi level.", "The resistivity times λ is 8.71 × 10⁻¹⁶ Ω m² along b, 12.3 along a and 19.7 normal to the ab plane, with a harmonic mean of 12.1.", "The remaining notes are on the crystal's structure and ground state.", "The crystal lies 30 meV per atom above another structure of this formula, one from the Materials Project in space group Cmcm."]}, "run_times": {"this_property": ["r²SCAN single point with band energies, 2 runs (4 atoms, 600 k-points): 16 s (bands at 298 k-points) and 30 s (bands at 320 k-points) on 4 vCPUs (Intel Xeon).", "r²SCAN single point with band energies (4 atoms, 600 k-points, bands at 792 k-points): 4 s on 16 vCPUs (AMD EPYC).", "BoltzTraP2, band interpolation and Boltzmann transport, 2 runs (4 atoms, 4 bands): 4 s (298 irreducible k-points) and 6 s (792 irreducible k-points) on 4 vCPUs (AMD EPYC).", "Together these used 4.8 vCPU-minutes."]}}